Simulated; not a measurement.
{"formula": "Rb3MnGe2Br9", "space_group": "P-3m1", "property": "band gap", "method": {"name": "HSE06, without phonons or spin–orbit coupling", "program": "dft", "known_error": "We have no test on such magnets, and in our tests on 44 magnetic insulators of 3d metals HSE06 missed the measured gap by 0.7 eV on average."}, "notes": ["Whether the gap is direct is judged in the zone of the magnetic cell, which is twice as large as the crystal's primitive cell and folds its bands.", "The remaining notes are on the crystal's structure and ground state.", "r²SCAN+U+rVV10 can choose the wrong magnetic order, or give one to a crystal that really has none."], "structure": {"cell": {"a": 7.665, "c": 9.388}, "sites": [["Rb", "1a", 0, 0, 0], ["Rb", "2d", "1/3", "2/3", 0.3387], ["Mn", "1b", 0, 0, 0.5], ["Ge", "2d", "1/3", "2/3", 0.8324], ["Br", "3e", 0.5, 0, 0], ["Br", "6i", 0.1635, 0.8365, 0.6633]], "relaxed_in": "r²SCAN+U+rVV10 (U = 1.7 eV on Mn)", "starting_structure": "a calculated one from the Alexandria database"}, "values": {"band_gap_eV": 2.39, "gap_type": "indirect", "least_direct_gap_eV": 2.55, "sizes_of_the_largest_moments_within_atomic_spheres_μB": {"Mn": 4.51}}, "ground_state": {"method": "r²SCAN+U+rVV10", "program": "dft", "energy_above_hull_meV_per_atom": 33, "band_gap_eV": 1.98, "magnetic_order": "antiferromagnetic"}, "run_times": {"this_property": ["HSE06 single point with band energies (30 atoms, 9 k-points, bands at 6 k-points, spin-polarised): 3.6 min on 32 vCPUs (Intel Xeon).", "PBEsol+U single point (30 atoms, 4 k-points, spin-polarised): 14 s on 4 vCPUs (Intel Xeon).", "HSE06 single point (30 atoms, 9 k-points, spin-polarised): 57 s on 32 vCPUs (Intel Xeon).", "Together these used 2.5 vCPU-hours."]}}